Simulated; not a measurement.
{"formula": "Ti2Fe3Al", "space_group": "P4/mmm", "property": "optical response and colour of a metal", "method": {"name": "r²SCAN", "program": "dft", "known_error": "In our tests on 21 metals, its reflectance near 633 nm missed the measured one by 4 percentage points in the median, but by 19 to 28 in copper, TiN and AuAl₂, and in an earlier test by 38 in VN."}, "notes": ["The spectrum is that of independent particles, without local fields or spin–orbit coupling. The free electrons' damping isn't calculated, but taken as 0.1 eV. The transitions between bands are smeared by 0.1 eV, and their lifetimes, which would smooth peaks and dips, are left out.", "A reflectance is a flat surface's at normal incidence, and the colour is that of its mirror reflection in daylight. They and ε are means over polarisations. The film is free-standing and has that mean ε, and the sunlight is AM1.5G. The sphere is far smaller than the wavelength, and a value for a range is a mean over photon energy.", "The lowest plasmon is taken as the first energy at which ε₁ rises through zero with an ε₂ under 2, or under 5 if that zero is sharp. The strongest peak of energy loss can lie far higher. Over 8 eV ε₁ often grazes zero, so the plasmon can be many eV wide, and another zero could have counted. Its energy hasn't been tested against measurement.", "The remaining notes are on the crystal's structure and ground state.", "r²SCAN puts the magnetic metals Cr, Fe and Co too low in energy beside many of their compounds, so one that has been made can seem unstable, most of all where that element is among its competing phases."], "caution": "The crystal's structure or ground state is in some doubt; see the notes after the results.", "values": {"unscreened_plasma_energy_of_free_electrons_eV": 4.04, "least_unscreened_plasma_energy_over_polarisations_eV": 3.63, "polarisation_of_plasmon_and_onset": "across c", "lowest_plasmon_eV": 17.14, "interband_onset_eV": null, "reflectance_percent": {"450 nm": 58, "550 nm": 54, "633 nm": 54, "650 nm": 54}, "permittivity_at_633_nm": {"ε1": 16, "ε2": 27}, "interband_ε2": {"0.5 eV": 14, "0.75 eV": 12, "1 eV": 6.6, "1.25 eV": 12, "1.5 eV": 21, "2 eV": 27, "3 eV": 27, "5 eV": 11}, "colour_CIELAB": {"L*": 79, "a*": 0, "b*": -3, "C*": 3}, "sunlight_absorbed_by_an_opaque_piece_percent": 47, "daylight_through_a_10_nm_film_percent": 14, "width_of_hyperbolic_range_eV": 0.0, "absorption_of_a_small_sphere_in_water_um2_per_um3": {"400 to 700 nm": 7.4, "700 to 1350 nm": 2.7}, "mean_interband_ε2_from_800_to_2500_nm": 12}, "structure": {"cell": {"a": 2.914, "c": 8.669}, "sites": [["Ti", "2g", 0, 0, 0.1722], ["Fe", "1c", 0.5, 0.5, 0], ["Fe", "2h", 0.5, 0.5, 0.3342], ["Al", "1b", 0, 0, 0.5]], "relaxed_in": "r²SCAN", "starting_structure": "a calculated one from the Alexandria database"}, "ground_state": {"method": "r²SCAN", "program": "dft", "energy_above_hull_meV_per_atom": 105, "magnetic_order": "none", "kind_of_order_is_decided_in_this_method": false}, "notes_on_the_results": {"notes": ["The free electrons' plasma energy is 4.04 eV (4.2 across c and 3.6 along c). The plasmon is given for light polarised across c, where the crystal conducts best. That polarisation's ε₁ first rises through zero at 0.86 eV, but with an ε₂ of 9.9 that is too damped to count as a plasmon. The lowest zero that is sharp, or has little loss, is the plasmon at 17.14 eV.", "Up to 8 eV, the mean ε₂ of the transitions between bands has local peaks of 32 at 2.5 eV and 6.2 at 7.0 eV. For light polarised across c, the ε₂ of the transitions between bands is already over 1 at 0.3 eV, the lowest energy that is looked at, so no onset is given. A clear window, in which it stays under 1 just above the plasmon, is looked for only where the plasmon lies under 5 eV.", "At 633 nm, depending on the polarisation, it reflects 52% across c and 57% along c, a contrast of 5 points.", "Between 0.5 and 5 eV, a small sphere of it in water absorbs with its most prominent peak at 0.84 eV, where its cross-section for each volume is 7.3 μm² per μm³ and ε is −1.1 + 10i for the polarisation that absorbs most. By 5 eV that cross-section has risen further, to 42. The sphere's plasmon needs ε₁ near −3.5 and a small ε₂.", "From 0.77 eV to 0.85 eV, ε₁ is negative for one polarisation and positive for another, and that is the widest of several such stretches. But to count as hyperbolic it has to be larger in size than ε₂ in both, and no such range is 0.05 eV wide. Within that stretch it comes nearest at 0.83 eV, where ε is −1.9 + 10i across c and 2.3 + 15i along c.", "The remaining notes are on the crystal's structure and ground state.", "The crystal lies 105 meV per atom above another structure of this formula, one built by analogy with a form of Zr₂Fe₃Al, in space group P6_3/mmc.", "The magnetic order is undecided, since the lowest states are too close to rank with confidence."]}, "run_times": {"this_property": ["r²SCAN single point with independent-particle optics (6 atoms, 864 k-points, 432-point k-mesh for the optics, 88 bands, k·p interpolation between the k-points): 50 s on 4 vCPUs (AMD EPYC)."]}}